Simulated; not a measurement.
{"formula": "LiGaSiF6", "space_group": "P312", "property": "relaxed structure and formation energy", "method": {"name": "r²SCAN", "program": "dft", "known_error": "On oxides and halides in our tests, it missed measured formation enthalpies by 0.07 eV per atom and volumes by 1% on average. Its competing phases and elements may have used any of our builds. Put on one zero, their energies agreed within 0.13 meV per atom in nine of ten, but about one magnetic run in fifty ended in another state."}, "notes": ["A learned potential took the relaxation's first steps, and DFT finished it. No distortion of lower symmetry was looked for, except any that an order of spins or orbitals brings, so the crystal may be unstable against one.", "The hull is built from a list of measured and predicted phases of these elements, in the same method. Most of those were relaxed by a learned potential and then loosely by DFT, which in a few left the potential's cell as it was.", "The formation energy is relative to bcc Li, α-Ga, diamond Si and F₂ molecules.", "Our list of phases has no other structure of this formula, so none was compared.", "The gap of a halide in r²SCAN is typically 25 to 35% too narrow, by our tests."], "values": {"formation_energy_eV_per_atom": -2.988, "energy_above_hull_meV_per_atom": 73, "cohesive_energy_eV_per_atom": 4.58, "band_gap_eV": 5.05, "gap_is_direct": false, "least_direct_gap_eV": 5.26, "density_g_per_cm3": 3.0, "volume_Å3_per_atom": 13.44, "magnetic_order": "none", "dimensions_of_bonding": 3, "is_polar": false, "nearest_neighbours_Å": {"Si–F": 1.7, "Li–F": 2.01, "Ga–F": 2.62}, "neighbours": {"Li": "6 F at 2.01 Å [LiF₆ octahedron, angles 71 to 99°]", "Ga": "6 F at 2.62 Å", "Si": "6 F at 1.70 Å [SiF₆ octahedron, angles 86 to 93°]", "F": "1 Si at 1.70 Å, 1 Li at 2.01 Å and 1 Ga at 2.62 Å"}, "shortest_distances_of_other_pairs_Å": {"Li–Si": 2.88}, "lowest_mixture_of_other_formulas": [{"formula": "Li2SiF6", "space_group": "P321", "share_of_atoms": 0.5, "formation_energy_eV_per_atom": -3.384, "structure_is_from": "the Materials Project"}, {"formula": "SiF4", "space_group": "I-43m", "share_of_atoms": 0.278, "formation_energy_eV_per_atom": -3.381, "structure_is_from": "the Materials Project"}, {"formula": "GaF3", "space_group": "R-3c", "share_of_atoms": 0.148, "formation_energy_eV_per_atom": -2.903, "structure_is_from": "the Materials Project"}, {"formula": "Ga", "share_of_atoms": 0.074}], "energy_above_that_mixture_meV_per_atom": 73}, "structure": {"cell": {"a": 4.981, "c": 5.63}, "sites": [["Li", "1a", 0, 0, 0], ["Ga", "1d", "1/3", "2/3", 0.5], ["Si", "1e", "2/3", "1/3", 0], ["F", "6l", 0.3797, 0.0621, 0.8273]], "relaxed_in": "r²SCAN", "before_relaxation": {"source": "a calculated one from the Alexandria database", "space_group": "P312", "cell": {"a": 5.118, "c": 5.579}, "sites": [["Li", "1a", 0, 0, 0], ["Ga", "1d", "1/3", "2/3", 0.5], ["Si", "1e", "2/3", "1/3", 0], ["F", "6l", 0.3828, 0.0661, 0.8234]]}}, "notes_on_the_results": {"notes": ["Through its 6 F, Li shares edges with 3 Si, and corners with 6 Ga. Through its 6 F, Ga shares corners with 6 Li and 6 Si. Through its 6 F, Si shares edges with 3 Li, and corners with 6 Ga.", "No moments survive from a start with parallel spins.", "The band gap is indirect, from a point near k = (0.33, 0.33, 0.17) to M. The least direct gap lies at M. Here k is in the reciprocal axes of the conventional cell."]}, "run_times": {"relaxation_and_ground_state": ["The learned potential PET-MAD, first guess at the structure, which DFT may not use (9 atoms): 14 s on 4 vCPUs (AMD EPYC).", "r²SCAN single point (9 atoms, 81 k-points, spin-polarised): 11 s on 4 vCPUs (Intel Xeon).", "r²SCAN relaxation (9 atoms, 81 k-points, 7 steps): 17 s on 4 vCPUs (Intel Xeon).", "r²SCAN relaxation (9 atoms, 448 k-points, 2 steps): 7 s on 16 vCPUs (Intel Xeon).", "r²SCAN single point with band energies, 3 runs (9 atoms, 81 k-points): from 6 s (bands at 21 k-points) to 14 s (bands at 96 k-points) on 4 vCPUs (Intel Xeon), summing to 33 s.", "Together these used 6.9 vCPU-minutes."]}}